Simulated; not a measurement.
{"formula": "Nb3Al", "space_group": "Pm-3n", "property": "magnetic order and moments", "units": {"net spin moment": "μB per formula unit", "spin moment of Nb": "μB"}, "notes": ["An atom's calculated moment is the spin within a sphere whose radius is about 0.4 of its shortest bond. That isn't what is measured: in an ionic crystal it leaves out part of the ion's spin, a tenth in one test. So no difference from a measured moment is worked out.", "A ground state's magnetic order is among collinear orders.", "A ground state's net spin moment is of the spins alone.", "A ground state's spin moment of Nb is of the spin within an atomic sphere.", "A hybrid's magnetic order is among a few collinear orders from r²SCAN's search.", "The starting structure is a calculated one from the Materials Project, with 8 atoms in the primitive cell.", "Each ground state has the lowest of a few collinear magnetic orders, which needn't be the real crystal's.", "A method without structure_from relaxed the crystal itself. Its time sums all of its runs on this crystal, with any search of magnetic orders. A method with structure_from starts from that ground state, whose runs its time leaves out, and so does one with relaxed_again_from, which then relaxes the crystal by its own method. Runs on elements and free atoms, which many crystals share, are mostly left out too. Machines differ, so like runs' times can differ severalfold. K-points are counted before symmetry."], "calculated": {"the local density approximation": [{"method": "LDA", "program": "our DFT code", "values": {"magnetic order": "none", "net spin moment": 0.0, "spin moment of Nb": 0.0}, "vCPU_hours": 0.13, "longest_run": "Our DFT code, LDA single point (16 atoms, 128 k-points, spin-polarised, light settings): 17 s on 4 vCPUs (Intel Xeon)"}], "GGAs": [{"method": "AM05", "program": "VASP 6.6.1", "values": {"magnetic order": "none", "net spin moment": 0.0, "spin moment of Nb": 0.0}}, {"method": "BLYP", "program": "our DFT code", "values": {"magnetic order": "none", "net spin moment": 0.0, "spin moment of Nb": 0.0}, "vCPU_hours": 0.18, "longest_run": "Our DFT code, BLYP single point (16 atoms, 128 k-points, spin-polarised, light settings): 27 s on 4 vCPUs (Intel Xeon)"}, {"method": "PBE", "program": "VASP 6.6.1", "values": {"magnetic order": "none", "net spin moment": 0.0, "spin moment of Nb": 0.0}}, {"method": "PBE", "program": "our DFT code", "values": {"magnetic order": "none", "net spin moment": 0.0, "spin moment of Nb": 0.0}, "vCPU_hours": 0.18, "longest_run": "Our DFT code, PBE single point (16 atoms, 128 k-points, spin-polarised, light settings): 27 s on 4 vCPUs (Intel Xeon)"}, {"method": "PBEsol", "program": "our DFT code", "values": {"magnetic order": "none", "net spin moment": 0.0, "spin moment of Nb": 0.0}, "vCPU_hours": 0.14, "longest_run": "Our DFT code, PBEsol single point (16 atoms, 128 k-points, spin-polarised, light settings): 16 s on 4 vCPUs (Intel Xeon)"}, {"method": "PBEsol", "program": "VASP 6.6.1", "values": {"magnetic order": "none", "net spin moment": 0.0, "spin moment of Nb": 0.0}}, {"method": "revPBE", "program": "our DFT code", "values": {"magnetic order": "none", "net spin moment": 0.0, "spin moment of Nb": 0.0}, "vCPU_hours": 0.11, "longest_run": "Our DFT code, revPBE single point (16 atoms, 128 k-points, spin-polarised, light settings): 14 s on 4 vCPUs (AMD EPYC)"}, {"method": "RPBE", "program": "our DFT code", "values": {"magnetic order": "none", "net spin moment": 0.0, "spin moment of Nb": 0.0}, "vCPU_hours": 0.12, "longest_run": "Our DFT code, RPBE single point (16 atoms, 128 k-points, spin-polarised, light settings): 14 s on 4 vCPUs (AMD EPYC)"}], "GGAs with dispersion forces": [{"method": "BEEF-vdW", "program": "VASP 6.6.1", "values": {"magnetic order": "none", "net spin moment": 0.0, "spin moment of Nb": 0.0}}, {"method": "optB86b-vdW", "program": "VASP 6.6.1", "values": {"magnetic order": "none", "net spin moment": 0.0, "spin moment of Nb": 0.0}}, {"method": "optB88-vdW", "program": "VASP 6.6.1", "values": {"magnetic order": "none", "net spin moment": 0.0, "spin moment of Nb": 0.0}}, {"method": "PBE+D3", "program": "our DFT code", "values": {"magnetic order": "none", "net spin moment": 0.0, "spin moment of Nb": 0.0}, "vCPU_hours": 0.1, "longest_run": "Our DFT code, PBE+D3 single point (16 atoms, 128 k-points, spin-polarised, light settings): 12 s on 4 vCPUs (AMD EPYC)"}, {"method": "rev-vdW-DF2", "program": "VASP 6.6.1", "values": {"magnetic order": "none", "net spin moment": 0.0, "spin moment of Nb": 0.0}}, {"method": "revPBE+D3", "program": "our DFT code", "values": {"magnetic order": "none", "net spin moment": 0.0, "spin moment of Nb": 0.0}, "vCPU_hours": 0.16, "longest_run": "Our DFT code, revPBE+D3 single point (16 atoms, 128 k-points, spin-polarised, light settings): 24 s on 4 vCPUs (Intel Xeon)"}, {"method": "rVV10", "program": "VASP 6.6.1", "values": {"magnetic order": "none", "net spin moment": 0.0, "spin moment of Nb": 0.0}}, {"method": "vdW-DF-cx", "program": "VASP 6.6.1", "values": {"magnetic order": "none", "net spin moment": 0.0, "spin moment of Nb": 0.0}}, {"method": "vdW-DF2", "program": "VASP 6.6.1", "values": {"magnetic order": "none", "net spin moment": 0.0, "spin moment of Nb": 0.0}}, {"method": "vdW-DF3-opt2", "program": "VASP 6.6.1", "values": {"magnetic order": "none", "net spin moment": 0.0, "spin moment of Nb": 0.0}}], "meta-GGAs": [{"method": "LAK", "program": "VASP 6.6.1", "qualified_as": {"magnetic order": "undecided"}, "values": {"magnetic order": "ferromagnetic", "net spin moment": 1.17, "spin moment of Nb": 0.21}}, {"method": "MS2", "program": "VASP 6.6.1", "values": {"magnetic order": "none", "net spin moment": 0.0, "spin moment of Nb": 0.0}}, {"method": "OFR2", "program": "VASP 6.6.1", "values": {"magnetic order": "none", "net spin moment": 0.0, "spin moment of Nb": 0.0}}, {"method": "revTPSS", "program": "VASP 6.6.1", "values": {"magnetic order": "none", "net spin moment": 0.0, "spin moment of Nb": 0.0}}, {"method": "r²SCAN", "program": "our DFT code", "values": {"magnetic order": "none", "net spin moment": 0.0, "spin moment of Nb": 0.0}, "vCPU_hours": 0.19, "longest_run": "Our DFT code, r²SCAN single point (8 atoms, 256 k-points, spin-polarised, light settings): 24 s on 4 vCPUs (Intel Xeon Platinum 8259CL)"}, {"method": "r²SCAN", "program": "VASP 6.6.1", "values": {"magnetic order": "none", "net spin moment": 0.0, "spin moment of Nb": 0.0}}, {"method": "r²SCAN", "program": "ABINIT 10.8.3", "values": {"magnetic order": "none", "net spin moment": 0.0, "spin moment of Nb": 0.0}}, {"method": "r²SCAN+D3", "program": "our DFT code", "values": {"magnetic order": "none", "net spin moment": 0.0, "spin moment of Nb": 0.0}, "vCPU_hours": 0.25, "longest_run": "Our DFT code, r²SCAN+D3 single point (16 atoms, 128 k-points, spin-polarised, light settings): 15 s on 4 vCPUs (AMD EPYC)"}, {"method": "r²SCAN+D4", "program": "our DFT code", "values": {"magnetic order": "none", "net spin moment": 0.0, "spin moment of Nb": 0.0}, "vCPU_hours": 0.36, "longest_run": "Our DFT code, r²SCAN+D4 single point (16 atoms, 128 k-points, spin-polarised, light settings): 29 s on 4 vCPUs (AMD EPYC)"}, {"method": "r²SCAN+rVV10", "program": "our DFT code", "values": {"magnetic order": "none", "net spin moment": 0.0, "spin moment of Nb": 0.0}, "vCPU_hours": 0.42, "longest_run": "Our DFT code, r²SCAN+rVV10 relaxation (8 atoms, 7×7×7 k-mesh, spin-polarised, 6 steps): 17 s on 16 vCPUs (Intel Xeon)"}, {"method": "r²SCAN-L", "program": "VASP 6.6.1", "values": {"magnetic order": "none", "net spin moment": 0.0, "spin moment of Nb": 0.0}}, {"method": "SCAN", "program": "VASP 6.6.1", "qualified_as": {"magnetic order": "with moments that are too faint to trust"}, "values": {"magnetic order": "ferromagnetic", "net spin moment": 0.16, "spin moment of Nb": 0.03}}], "hybrid functionals": [{"method": "B3LYP", "program": "our DFT code", "values": {"magnetic order": "none", "net spin moment": 0.0, "spin moment of Nb": 0.0}, "vCPU_hours": 2.0, "longest_run": "Our DFT code, B3LYP relaxation (8 atoms, 5×5×5 k-mesh, 5 steps): 3.6 min on 16 vCPUs (Intel Xeon)"}, {"method": "HSE06", "program": "our DFT code", "values": {"magnetic order": "none", "net spin moment": 0.0, "spin moment of Nb": 0.0}, "vCPU_hours": 1.2, "longest_run": "Our DFT code, HSE06 single point (8 atoms, 5×5×5 k-mesh, spin-polarised): 2.2 min on 16 vCPUs (AMD EPYC)"}, {"method": "HSE06", "program": "VASP 6.6.1", "qualified_as": {"magnetic order": "its energy against the other sort of order wasn't established"}, "values": {"magnetic order": "ferromagnetic", "net spin moment": 1.01, "spin moment of Nb": 0.18}}, {"method": "HSE06+D3", "program": "our DFT code", "values": {"magnetic order": "none", "net spin moment": 0.0, "spin moment of Nb": 0.0}, "vCPU_hours": 1.2, "longest_run": "Our DFT code, HSE06+D3 relaxation (8 atoms, 5×5×5 k-mesh, 5 steps): 72 s on 16 vCPUs (Intel Xeon)"}, {"method": "HSEsol", "program": "our DFT code", "values": {"magnetic order": "none", "net spin moment": 0.0, "spin moment of Nb": 0.0}, "vCPU_hours": 1.2, "longest_run": "Our DFT code, HSEsol single point (8 atoms, 5×5×5 k-mesh, spin-polarised): 80 s on 16 vCPUs (Intel Xeon)"}, {"method": "PBE0", "program": "our DFT code", "values": {"magnetic order": "none", "net spin moment": 0.0, "spin moment of Nb": 0.0}, "vCPU_hours": 1.8, "longest_run": "Our DFT code, PBE0 single point (8 atoms, 5×5×5 k-mesh, spin-polarised): 3.0 min on 16 vCPUs (Intel Xeon)"}, {"method": "r²SCAN0", "program": "our DFT code", "qualified_as": {"magnetic order": "its energy against the other sort of order wasn't established"}, "values": {"magnetic order": "ferromagnetic", "net spin moment": 2.12, "spin moment of Nb": 0.37}, "vCPU_hours": 3.1, "longest_run": "Our DFT code, r²SCAN0 single point (8 atoms, 5×5×5 k-mesh, spin-polarised): 3.0 min on 16 vCPUs (Intel Xeon)"}, {"method": "r²SCANh", "program": "our DFT code", "values": {"magnetic order": "none", "net spin moment": 0.0, "spin moment of Nb": 0.0}, "vCPU_hours": 2.8, "longest_run": "Our DFT code, r²SCANh relaxation (8 atoms, 5×5×5 k-mesh, spin-polarised, 4 steps): 7.0 min on 16 vCPUs (Intel Xeon)"}]}}